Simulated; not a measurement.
{"formula": "Pt", "space_group": "Fm-3m", "property": "the elastic constants, and the bulk, shear and Young's moduli", "method": {"name": "small strains, starting from the crystal as relaxed in BEEF-vdW", "program": "VASP 6.6.1", "run_in": "BEEF-vdW", "as_run": ["VASP strained the relaxed crystal, in BEEF-vdW."], "in_general": "The cell is strained slightly along each independent direction, its atoms are relaxed, and the elastic constants are read from the stresses, in the ground state's own method and magnetic order. The moduli are Hill's means for a dense polycrystal at 0 K. They say how a perfect crystal gives at first, and nothing of when it yields or breaks. Our DFT code, VASP or ABINIT gives the forces and stresses, and our own scripts fit the constants to them. Outside our DFT code they also relax the atoms, and they correct VASP's stress for its cutoff."}, "notes": ["VASP strained the relaxed crystal, in BEEF-vdW."], "values": {"bulk_modulus_in_GPa": 217, "shear_modulus_in_GPa": 47, "Young's_modulus_in_GPa": 132}, "structure": {"cell": {"a": 3.998}, "sites": [["Pt", "4a", 0, 0, 0]], "relaxed_in": "BEEF-vdW", "starting_structure": "a measured one from the Crystallography Open Database"}, "notes_on_the_results": {"notes": ["Elastic constants in GPa (atoms relaxed under strains of about 2%): C₁₁ = 266, C₁₂ = 193, C₄₄ = 56.0.", "A polycrystal, by Hill's mean: bulk modulus 217 GPa, shear modulus 47.2 GPa, Young's modulus 132 GPa, Poisson's ratio 0.40."]}, "run_times": {"this_calculation": ["The learned potential PET-OMat, finite-difference Hessian to precondition DFT's relaxation, 4 runs (1 atom): 1 s each on 4 vCPUs (AMD EPYC), summing to 4 s.", "VASP, BEEF-vdW relaxation in a fixed cell for the elastic constants, 4 runs (1 atom, 29×29×29 k-mesh, spin-polarised, 1 step): 74 s to 5.4 min each on 16 vCPUs, summing to 15 min.", "Together these used 3.9 vCPU-hours."]}}